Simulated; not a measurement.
{"formula": "CuAlOSe", "space_group": "P4/nmm", "property": "Seebeck coefficient against doping and temperature", "of": {"carriers": "electrons"}, "method": {"name": "Boltzmann equation at a constant relaxation time, on r²SCAN's bands with spin–orbit coupling", "program": "The DFT code and BoltzTraP2 26.3.1", "known_error": "In our tests on six undoped semimetals at 300 K, it had the wrong sign in four, and missed the measured coefficients by 9 to 177 μV/K. In later tests with the DFT code on ScAs and WSi₂, whose bands overlap by over 1 eV, it had the right signs, and missed their small coefficients by up to 7 μV/K. Our only test on a doped crystal whose bands overlap by over 0.1 eV in r²SCAN was Cu₃SbSe₄, which is really a semiconductor, and there it missed measured coefficients by up to 340 μV/K. Our checks add no k-points between the lines that a note describes, so a value can occasionally be off by several times what they show, above all where many bands cross near an edge, as in a supercell."}, "notes": ["Each mass is that of one parabolic band with as many electrons and the same conductivity or Seebeck coefficient. Those are of the electrons alone, and count the undoped crystal's own among them.", "The values without an axis are for grains of all orientations side by side.", "While one sign of carrier conducts, the coefficient depends on how the relaxation time changes with energy, and not on its length. The second set of values has scattering in proportion to the density of states, which in doped crystals missed measurements by more, nearly always falling short, and sometimes had the wrong sign. Among undoped semimetals it had the measured sign in CoSi, NbP, NbAs, TaAs and ScAs, but on r²SCAN's bands not in Fe₂VAl.", "Doping only moves the Fermi level in the static crystal's bands, which is crude at 10²¹ per cm³. Phonon drag and polarons are left out, and whether the crystal can be so doped or so heated isn't calculated.", "The remaining notes are on the crystal's structure and ground state.", "r²SCAN puts Cu's and Ag's filled d levels too high, so such a compound's gap is typically 0.6 to 1.1 eV too narrow, and can close."], "caution": "Some of these results are doubtful; see the notes after them.", "structure": {"origin_choice": 2, "cell": {"a": 3.521, "c": 8.746}, "sites": [["Cu", "2a", 0.75, 0.25, 0], ["Al", "2c", 0.25, 0.25, 0.4087], ["O", "2b", 0.75, 0.25, 0.5], ["Se", "2c", 0.25, 0.25, 0.7985]], "relaxed_in": "r²SCAN", "starting_structure": "a calculated one from the Open Quantum Materials Database"}, "values": {"net_doping_per_cm3": [1e+18, 1e+19, 1e+20, 1e+21], "seebeck_coefficient_microvolt_per_K": {"300 K": [39, 39, 38, 12], "600 K": [49, 49, 48, 16], "900 K": [49, 48, 46, 16]}, "seebeck_coefficient_with_scattering_by_density_of_states_microvolt_per_K": {"300 K": [7, 6, 1, -56], "600 K": [-20, -21, -26, -61], "900 K": [-32, -32, -35, -59]}, "seebeck_coefficient_by_axis_microvolt_per_K": {"a": {"300 K": [40, 40, 39, 10], "600 K": [50, 50, 48, 14], "900 K": [49, 49, 47, 14]}, "c": {"300 K": [25, 25, 27, 45], "600 K": [38, 38, 40, 54], "900 K": [37, 37, 39, 47]}}, "conductivity_over_relaxation_time_1e18_per_ohm_m_s": {"300 K": [78, 78, 76, 60], "600 K": [85, 84, 83, 71], "900 K": [92, 92, 91, 82]}, "conductivity_over_relaxation_time_by_axis_1e18_per_ohm_m_s": {"a": {"300 K": [110, 110, 100, 83], "600 K": [120, 120, 120, 99], "900 K": [130, 130, 130, 120]}, "c": {"300 K": [20, 20, 19, 14], "600 K": [18, 18, 17, 13], "900 K": [16, 16, 16, 13]}}, "undoped_seebeck_coefficient_microvolt_per_K": {"300 K": 39, "600 K": 49, "900 K": 49}, "undoped_seebeck_coefficient_with_scattering_by_density_of_states_microvolt_per_K": {"300 K": 7, "600 K": -20, "900 K": -32}, "undoped_seebeck_coefficient_by_axis_microvolt_per_K": {"a": {"300 K": 40, "600 K": 50, "900 K": 49}, "c": {"300 K": 25, "600 K": 38, "900 K": 37}}, "undoped_conductivity_over_relaxation_time_1e18_per_ohm_m_s": {"300 K": 78, "600 K": 85, "900 K": 92}, "undoped_conductivity_over_relaxation_time_by_axis_1e18_per_ohm_m_s": {"a": {"300 K": 110, "600 K": 120, "900 K": 130}, "c": {"300 K": 20, "600 K": 18, "900 K": 16}}, "undoped_carriers_of_each_sign_per_cm3": {"300 K": 8.3e+20, "600 K": 9.4e+20, "900 K": 1.1e+21}, "fermi_level_above_the_conduction_band_bottom_eV": {"300 K": [0.35, 0.35, 0.36, 0.42], "600 K": [0.36, 0.36, 0.37, 0.44], "900 K": [0.38, 0.38, 0.38, 0.46]}, "conductivity_mass_in_electron_masses": {"300 K": [0.64, 0.64, 0.65, 0.71], "600 K": [0.67, 0.67, 0.68, 0.72], "900 K": [0.7, 0.7, 0.7, 0.73]}, "seebeck_mass_in_electron_masses": {"300 K": [1.0, 1.0, 1.0, 1.1], "600 K": [1.0, 1.0, 1.0, 1.1], "900 K": [1.0, 1.0, 1.0, 1.1]}, "overlap_of_these_bands_eV": 0.45}, "ground_state": {"method": "r²SCAN", "program": "dft", "energy_above_hull_meV_per_atom": 447, "magnetic_order": "none"}, "notes_on_the_results": {"notes": ["The undoped crystal's own electrons and holes change the coefficient by 10 μV/K or more up to 10²¹ per cm³ at 300 K, up to 10²¹ at 600 K and up to 10²¹ at 900 K, and the second set's often at heavier doping and lower temperature too. Those values, of which some even have their sign reversed, hang on the overlap, and on giving electrons and holes the same relaxation time. r²SCAN can close a real gap. HSE06 gives these bands no gap.", "The bands have an overlap of 0.45 eV, against an overlap of 0.46 eV without spin–orbit coupling. A narrow gap or an overlap can change much with the method, and these results with it.", "Within 0.3 eV of their bottom, the conduction bands have minima at A (one valley, shared by 2 bands) and at Γ (one valley, 0.22 eV higher). Valleys with a barrier of under 15 meV between them count as one. Where two bands cross, the interpolation can make the crossing look like a valley.", "The sums count the calculated bands' states within 1.2 eV of the band edges, with BoltzTraP2's limit on the Fermi function's argument (fd._FD_XMAX) set to 60. For the second set, our script finds the mean squared velocity at each energy in bins of 0.005 meV, on up to eight randomly shifted k-meshes.", "BoltzTraP2 interpolated the bands from 1,205 k-points that symmetry leaves distinct, and misses further points near the edges by about 2 meV. The crystal's lattice planes lie up to 8.7 Å apart, so each k-point near a band edge was put on a line of 12 across the zone, at right angles to those planes. As a check, the sums were repeated with lines of half as many, and with a Fourier series that is smoother from one line to the next, and on a coarser mesh of the interpolated bands, each time with other random shifts. That changes the given tables of Seebeck coefficients and conductivities by 1% or less, with a coefficient's size taken as at least 86 μV/K and at most 500.", "If the real crystal has a gap, even HSE06 may leave it too narrow or closed, since the structure was relaxed without one, which can move the bonds that set it.", "The undoped values hang on the overlap, and the coefficient above all on the assumption that electrons and holes have the same relaxation time. At 600 and 900 K the two sets disagree even in its sign, so the bands alone don't settle it.", "No doping that was calculated gives the coefficient the carriers' own sign, so they have no power factor."]}, "run_times": {"this_property": ["r²SCAN+SOC single point with band energies, 4 runs (8 atoms, 486 k-points): from 13 s (bands at 50 k-points) to 24 s (bands at 252 k-points) on 16 vCPUs (AMD EPYC), summing to 84 s.", "r²SCAN+SOC single point with band energies, 3 runs (8 atoms, 486 k-points, bands at 167 k-points): 1.8 to 2.9 min each on 4 vCPUs (Intel Xeon), summing to 7.0 min.", "BoltzTraP2, band interpolation and Boltzmann transport, 4 runs (8 atoms, 6 bands): from 34 s to 79 s (both of those: 1,205 irreducible k-points) on 4 vCPUs (AMD EPYC), summing to 4.0 min.", "BoltzTraP2, band interpolation and search for valleys (8 atoms, 6 bands, 710 irreducible k-points): 26 s on 4 vCPUs (AMD EPYC).", "Together these used 68 vCPU-minutes."]}}